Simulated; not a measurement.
{"formula": "TiSnO4", "space_group": "Cmmm", "property": "surface energy and band edges", "of": {"face": "(1 1 0)", "terminations": ["O, with Ti at 0.88 Å beneath it as cut", "O, with Sn at 0.95 Å beneath it as cut"]}, "method": {"name": "r²SCAN on a slab, with HSE06 for the band edges that are marked so", "program": "dft", "known_error": "In our tests on ten faces, ionisation energies were on average 0.4 eV off in HSE06 and 0.8 in r²SCAN, and up to 1.1 and 1.7 too low (MgO), and seven faces' affinities 0.3 and 0.4 eV off on average, and up to 0.9 and 1.2; the surface energy is untested."}, "notes": ["The cut breaks 6.9 Sn–O (2.08 Å) and 6.9 Ti–O (1.96 Å) bonds per nm², for the two new faces together.", "The slab's two sides differ, so its energy and stress are their means, and any pair of numbers is in the order of the terminations.", "The slab is bare and stoichiometric. A learned potential (PET-OMat) chose its cut and starting positions, from which r²SCAN relaxed it, with its middle held. A reconstruction may have been missed.", "The values leave out spin–orbit coupling.", "The remaining notes are on the crystal's structure and ground state.", "The gap in r²SCAN is typically 20 to 30% too narrow, by our tests."], "structure": {"cell": {"a": 6.619, "b": 6.643, "c": 3.071}, "sites": [["Ti", "2a", 0, 0, 0], ["Sn", "2c", 0.5, 0, 0.5], ["O", "4g", 0.2969, 0, 0], ["O", "4j", 0, 0.1871, 0.5]], "relaxed_in": "r²SCAN", "starting_structure": "a calculated one from the Materials Project", "slab": {"atoms": 30, "thickness_A": 23.4, "surface_cell": {"a": 3.07, "b": 4.69, "gamma": 90.0}}}, "values": {"mean_surface_energy_J_per_m2": 1.22, "ionisation_energy_eV": [7.91, 8.41], "electron_affinity_eV": [5.7, 6.2], "ionisation_energy_hse06_eV": [8.73, 9.27], "electron_affinity_hse06_eV": [5.33, 5.86], "mean_tensile_surface_stress_averaged_over_directions_N_per_m": 1.1, "outer_atoms_move_out_from_slab_middle_A": [{"O": 0.01}, {"O": 0.14}]}, "ground_state": {"method": "r²SCAN", "program": "dft", "energy_above_hull_meV_per_atom": 25, "magnetic_order": "none"}, "run_times": {"this_property": ["The learned potential PET-OMat, first guess at the structure, which DFT may not use (6 atoms): 12 s on 4 vCPUs (AMD EPYC).", "The learned potential PET-OMat, screening and relaxations of candidate slabs, 3 runs (at most 128 atoms): from 43 s (1 face) to 4.7 min (13 faces) on 16 vCPUs, summing to 6.2 min.", "r²SCAN relaxation in a fixed cell, 6 runs (cell with vacuum): from 8 s (30 atoms, 18 k-points, 5 steps) to 20 s (30 atoms, 24 k-points, 5 steps) on 16 vCPUs (AMD EPYC), summing to 80 s.", "r²SCAN single point, 9 runs: from 4 s (6 atoms, 210 k-points) to 29 s (30 atoms, 28 k-points, cell with vacuum) on 4 vCPUs (AMD EPYC), summing to 1.8 min.", "r²SCAN single point, 4 runs (cell with vacuum): from 12 s (42 atoms, 28 k-points) to 17 s (30 atoms, 35 k-points) on 16 vCPUs (AMD EPYC), summing to 56 s.", "r²SCAN single point with band energies, 3 runs (cell with vacuum): from 22 s to 28 s (both of those: 42 atoms, 28 k-points, bands at 28 k-points) on 16 vCPUs (AMD EPYC), summing to 78 s.", "r²SCAN single point with band energies (6 atoms, 128 k-points, bands at 1 k-point): 3 s on 4 vCPUs (AMD EPYC).", "HSE06 single point (6 atoms, 128 k-points): 6 s on 16 vCPUs (AMD EPYC).", "HSE06 single point, 3 runs (cell with vacuum): from 48 s (18 atoms, 12 k-points) to 96 s (30 atoms, 8 k-points) on 16 vCPUs (AMD EPYC), summing to 3.9 min.", "Together these used 3.8 vCPU-hours.", "These runs were for 3 cuts of its faces together."]}}